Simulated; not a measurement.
{"property": "migration barrier, by several methods", "host": "SiO2", "host_structure": "α-quartz", "defect": "interstitial V", "charge": 2, "unpaired_electrons": 3, "definition": "The highest point of the lowest path that was found on which the guest can travel without end in at least one direction, counted from the defect's lowest form (a form is a relaxed local minimum), at a fixed charge and spin. As for diffusion in equilibrium, the path needn't pass through that form, though a guest that starts there has to get out of it first. The guest may take a host atom's site while that atom stays beside it (within 3.3 Å for the lowest form, unless the path has a lower one, and about 4.7 Å on the way, or 0.3 Å more in the larger cell). It leaves out the energy to form the defect, and any trapping at others. That path is r²SCAN's, for travel along [0 0 1]. A rough first look in r²SCAN tried the charges +5, +4, +3 and +2, and set aside +5 and +4, for which it had no lowest form that held its carriers. This one was taken as the lowest of the rest over part of the gap. It needn't be the stable one at a given Fermi level.", "in_every_method": "The structures are r²SCAN's, in fixed supercells on the host's r²SCAN lattice, and the other methods' values are at those. A method shares the doubts of those that it builds on. There is no zero-point, thermal or spin–orbit term, and the two functionals have no added dispersion term. The number of unpaired electrons is held. A charged cell has a uniform background, and no correction, which would nearly cancel in a barrier.", "check_against_measurements": "The only measured barriers of interstitials in oxides were of H, Li and He in TiO₂, SnO₂ and In₂O₃. The methods agreed far better with each other than with those. The search can miss a lower form or path, which no later method would mend, and a measured barrier can include trapping or be along a harder direction.", "methods": [{"method": "r²SCAN", "program": "dft", "how": "Plane-wave PAW DFT, on the host's r²SCAN lattice, with the supercell fixed and all atoms free. Forms were relaxed from many starts and joined by climbing-image elastic bands, in r²SCAN at 420 eV, in 72 sites with one mean-value k-point. The search then went on from its low forms and hops in 243 sites with the Γ point. In all it took 97 relaxations and 54 bands in r²SCAN. r²SCAN's barrier is from single points on the deciding structures, at 520 eV with one mean-value k-point. Those runs were made earlier, and aren't among the times below.", "known_error": "It missed 5 measured barriers in oxides by 0.42 eV on average (at worst 1.16 too low).", "barrier_eV": 0.46}, {"method": "HSE06", "program": "dft", "how": "r²SCAN's value, plus the change from r²SCAN to HSE06 in self-consistent single points, in 72 sites at 520 eV with one mean-value k-point.", "known_error": "It missed 5 measured barriers in oxides by 0.44 eV on average (at worst 1.17 too low).", "barrier_eV": 0.43}, {"method": "RPA+ on r²SCAN's orbitals", "program": "dft", "how": "r²SCAN's value, plus the change from r²SCAN to exact exchange with random-phase correlation and a local short-range correction, evaluated once on r²SCAN's orbitals. That is for the whole cell of 72 sites at 500 eV, without the cores' correlation, at the one k-point (½, ½, 0).", "known_error": "It missed 5 measured barriers in oxides by 0.47 eV on average (at worst 1.16 too low). Another k-point moved its change by up to 0.24 eV in a test with a small gap, and by 0.03 or less in four others.", "barrier_eV": 0.43, "each_run_with_its_scf": ["10.0 minutes on 32 vCPUs, with 18 GiB", "9.7 minutes on 32 vCPUs, with 18 GiB"]}, {"method": "RPA+ on HSE06's orbitals", "program": "dft", "how": "HSE06's value, plus the change from HSE06 to exact exchange with random-phase correlation and a local short-range correction, evaluated once on HSE06's orbitals. That is for the whole cell of 72 sites at 500 eV, without the cores' correlation, at the one k-point (½, ½, 0).", "known_error": "It missed 5 measured barriers in oxides by 0.47 eV on average (at worst 1.16 too low). Other k-points moved its change by up to 0.05 eV in five hops in Si and Ge.", "barrier_eV": 0.42, "each_run_with_its_scf": ["15.1 minutes on 32 vCPUs, with 23 GiB", "12.8 minutes on 32 vCPUs, with 23 GiB"]}, {"method": "CCSD(T) embedded in RPA+", "program": "dft", "how": "The value in RPA+ on HSE06's orbitals, plus the change when coupled cluster with singles, doubles and perturbative triples replaces it for 59 electrons on and around 1 V and 6 O, in the same cell and at the same k-point. It keeps about 8 to 11 virtual natural orbitals for each occupied one, with an MP2 correction for more. The rest of the crystal stays in RPA+.", "known_error": "It missed 5 measured barriers in oxides by 0.46 eV on average (at worst 1.13 too low). A larger region or more virtual orbitals moved it by up to 0.03 eV in five simple closed-shell hops.", "barrier_eV": 0.44, "each_run_with_its_scf_and_rpa": ["51.6 minutes on 60 vCPUs, with 72 GiB", "46.0 minutes on 60 vCPUs, with 72 GiB"]}], "warnings_in_those_runs": {"correlation_precision": "With these settings, the correlated method runs partly below double precision."}, "structures": {"about": "r²SCAN's places in the smaller cell, in Å, of the atoms near the change, at the minimum and then at the saddle, where like atoms are paired by nearness. The saddle needn't lie beside the minimum, so the arrows needn't show a single hop, and an atom's periodic image may be nearer to the guest than the place that is shown. A star marks CCSD(T)'s region.", "unit_cell_ang": [[4.921, 0.0, 0.0], [-2.46, 4.262, 0.0], [0.0, 0.0, 5.416]], "supercell_ang": [[9.842, 0.0, 0.0], [-4.921, 8.523, 0.0], [0.0, 0.0, 10.833]], "atoms": ["V* 0.00 0.00 0.00 → 0.21 0.00 0.85", "O* 0.21 2.05 0.28 → 0.09 1.95 0.23", "O* 0.21 -2.06 -0.28 → 0.19 -1.84 -0.09", "O* 1.24 -0.91 1.69 → 1.39 -1.28 2.01", "O* -1.58 0.71 1.44 → -1.62 0.74 1.54", "O* -1.58 -0.71 -1.44 → -1.64 -0.59 -1.43", "O* 1.24 0.91 -1.69 → 1.24 1.16 -1.96", "Si -1.28 2.27 0.98 → -1.38 2.26 0.92", "Si 1.33 -2.38 0.91 → 1.33 -2.55 0.92", "Si -1.28 -2.27 -0.98 → -1.25 -2.08 -0.93", "O 1.20 1.21 3.21 → 1.23 0.98 3.29", "Si 2.20 0.09 2.62 → 2.32 -0.08 2.74", "Si 1.33 2.38 -0.91 → 1.22 2.41 -0.94", "O 3.22 0.70 1.54 → 3.06 0.57 1.46"]}, "run_times": ["r²SCAN single point, in the DFT code, 2 runs (73 atoms): 14 to 17 s each on 16 vCPUs (AMD EPYC).", "HSE06 single point, in the DFT code, 2 runs (73 atoms): 60 to 77 s each on 16 vCPUs (AMD EPYC).", "RPA+ single point on r²SCAN's orbitals, in the DFT code, 2 runs (73 atoms): 585 to 603 s each on 32 vCPUs (AMD EPYC).", "RPA+ single point on HSE06's orbitals, in the DFT code, 2 runs (73 atoms): 770 to 908 s each on 32 vCPUs (AMD EPYC, Intel Xeon).", "CCSD(T) within RPA+ single point on HSE06's orbitals, in the DFT code, 2 runs (73 atoms): 2,758 to 3,097 s each on 60 vCPUs (Intel Xeon)."]}